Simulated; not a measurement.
{"formula": "ZrTi2Ni9", "space_group": "R-3m", "property": "thermal expansion", "method": {"name": "the quasi-harmonic approximation to first order (Grüneisen's relation), by finite displacements in r²SCAN", "program": "The DFT code for the forces and stresses, with our own scripts for the phonons and their sums", "known_error": "In our test of r²SCAN on 24 metals, mostly elements, the mean coefficient near 300 K was typically 10% from the measured one, and nine in ten were within 27%, while along an axis r²SCAN and PBEsol differed by up to 7 × 10⁻⁶/K in seven metals, and by 17 in a layered one."}, "notes": ["The phonons are frozen waves at one special wavevector, in a supercell of 24 atoms, with the crystal pulled and pushed by up to 0.8%.", "The modes and the stiffness are kept as at 0 K, so above 300 K a real crystal's coefficient usually rises further than these do.", "The full quasi-harmonic approximation, which lets the crystal soften as it swells, is no surer than the first order. Here the full approximation takes each frequency as a straight line in the strain. In our test on seven cubic crystals, a fifth to a third of its rise over the first-order value came from that simplification.", "In our test, a finer set of wavevectors typically moved the Grüneisen parameter of a group of modes by under 0.1, but by up to 0.4, and its mean frequency by up to 6%.", "The listed modes are at the volume of 0 K, and their Grüneisen parameters are for pressure from all sides. A single mode's is less sure than a group's, above all at a low frequency.", "In a metal the axes are much less sure than their mean.", "Left out are defects, melting and other changes of phase, and any anharmonicity beyond the modes' shift with strain.", "In our test the first-order coefficient in plain r²SCAN was 15% too low for Ti, and 11% for Cu.", "A mean coefficient is over the directions, and at one temperature unless a range is named. The bulk moduli are Reuss's bound. Those at 0 and 300 K are the static lattice's at those temperatures' volumes, so they have only the softening that comes from swelling. The modes are grouped by frequency, and their Grüneisen parameters are weighted by heat capacity. Those, the thermal pressures and any compliances are at the volume of 0 K with zero-point motion, and the mean coefficient is the thermal pressure over three times the modulus there.", "Wavevectors q are in the reciprocal axes of the conventional cell."], "structure": {"cell": {"a": 5.125, "c": 18.794}, "sites": [["Zr", "3a", 0, 0, 0], ["Ti", "6c", 0, 0, 0.2188], ["Ni", "9e", 0.5, 0, 0], ["Ni", "18h", 0.1587, 0.8413, 0.5545]], "relaxed_in": "r²SCAN", "starting_structure": "a calculated one from the Materials Project"}, "values": {"mean_linear_expansion_at_300_K_1e-6_per_K": 10.0, "expansion_by_axis_at_300_K_1e-6_per_K": {"a": 9.3, "b": 9.3, "c": 11.3}, "thermal_pressure_by_axis_at_300_K_MPa_per_K": {"a": 5.8, "b": 5.8, "c": 6.3}, "compliances_at_0_K_per_TPa": {"S11 + S12": 2.58, "S13": -0.87, "S33": 3.35}, "mean_linear_expansion_by_temperature_1e-6_per_K": {"100 K": 5.5, "200 K": 9.0, "300 K": 10.0, "400 K": 10.4, "500 K": 10.6, "700 K": 10.8, "1000 K": 10.9, "1300 K": 11.1}, "mean_linear_expansion_from_300_to_1000_K_1e-6_per_K": 10.7, "fully_quasi_harmonic_expansion_at_300_K_1e-6_per_K": 10.5, "electrons_part_of_expansion_1e-6_per_K": 0.1, "mean_gruneisen_parameter_at_300_K": 1.85, "mean_frequency_by_third_of_the_modes_cm-1": {"lowest": 148, "middle": 208, "highest": 258}, "gruneisen_parameter_by_third_of_the_modes": {"lowest": 1.7, "middle": 1.8, "highest": 2.0}, "part_of_mean_expansion_by_third_of_the_modes_1e-6_per_K": {"lowest": 3.2, "middle": 3.3, "highest": 3.4}, "thermal_pressure_at_300_K_MPa_per_K": 6.0, "zero_point_swelling_percent_of_volume": 0.48, "volume_at_300_K_Å3_per_atom": 12.0, "density_at_300_K_g_per_cm3": 8.25, "static_bulk_modulus_GPa": 202, "bulk_modulus_at_0_K_GPa": 199, "bulk_modulus_at_300_K_GPa": 194, "heat_capacity_at_constant_pressure_at_300_K_J_per_K_mol_atoms": 23.5, "specific_heat_at_300_K_J_per_g_K": 0.394, "electrons_part_of_heat_capacity_J_per_K_mol_atoms": 0.1, "calculated_wavevectors": [{"at": "q = (0, 1/2, 1)", "modes_as_cm-1_and_gruneisen_parameter": [[110, 1.5], [118, 1.7], [125, 1.7], [127, 1.5], [149, 1.8], [150, 1.6], [151, 1.5], [162, 1.7], [163, 2.0], [166, 2.0], [171, 1.7], [181, 1.8], [185, 1.8], [194, 1.78], [196, 1.59], [199, 1.99], [203, 1.75], [203, 1.52], [206, 1.75], [213, 1.95], [217, 1.88], [224, 2.27], [225, 1.89], [228, 1.93], [235, 2.08], [236, 2.12], [244, 1.9], [255, 1.87], [255, 2.17], [257, 2.25], [258, 1.98], [262, 1.95], [267, 1.94], [273, 1.98], [275, 1.98], [277, 1.89]]}]}, "ground_state": {"method": "r²SCAN", "program": "dft", "energy_above_hull_meV_per_atom": 21, "magnetic_order": "none"}, "notes_on_the_results": {"notes": ["The wavevectors were chosen by the learned potentials PET-OMAD and PET-MAD, which give 10.5 and 9.9 × 10⁻⁶/K for the mean coefficient at 300 K, on structures that the potentials relaxed and DFT didn't. To judge by them, this set may miss the mean coefficient by 0.1 × 10⁻⁶/K, and an axis by 1.0.", "No mode at these wavevectors has a negative Grüneisen parameter.", "In DFT the crystal has no imaginary mode at the wavevectors that were calculated for these numbers, near the volume that zero-point motion gives it. The electrons are smeared by 0.25 eV, which can hide an instability that comes from states near the Fermi level. The crystal is stable throughout the zone in the learned potentials PET-OMAD, PET-MAD and PET-OMat, on structures that the potentials relaxed and DFT didn't.", "A separate calculation of its harmonic spectrum, by frozen waves, found no imaginary mode at its own wavevectors."]}, "run_times": {"this_property": ["The learned potential PET-OMAD, relaxation, and quasi-harmonic phonons in supercells (12-atom unit cell): 78 s on 4 vCPUs (AMD EPYC).", "The learned potential PET-MAD, relaxation, and quasi-harmonic phonons in supercells (12-atom unit cell): 2.2 min on 4 vCPUs (AMD EPYC).", "The learned potential PET-OMat, relaxation, and quasi-harmonic phonons in supercells (12-atom unit cell): 78 s on 4 vCPUs (AMD EPYC).", "r²SCAN single point, 16 runs (12 atoms, 500 k-points): 42 to 81 s each on 4 vCPUs (Intel Xeon), summing to 16 min.", "r²SCAN single point, 44 runs (24 atoms, 120 k-points): 29 s to 2.4 min each on 16 vCPUs, summing to 46 min.", "Together these used 14 vCPU-hours."]}}